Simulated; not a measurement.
{"formula": "LaInO3", "space_group": "Pnma", "property": "relaxed structure and ground state", "method": {"name": "r²SCAN+D4", "program": "dft", "in_general": "The crystal is relaxed with density functional theory in a plane-wave PAW code, using r²SCAN+D4, with spin. That is r²SCAN, a meta-GGA functional, with the D4 correction for dispersion forces. DFT starts from a learned potential's guess (PET-MAD or PET-OMat) where that lies near the starting structure, and from the starting structure too where the guess goes far. A few collinear magnetic orders are tried wherever a moment survives, and the relaxation keeps the starting symmetry unless such an order lowers it. All this is at 0 K, for perfectly ordered crystals, without zero-point energy, spin–orbit coupling or a Hubbard U. D4 adds an attraction between pairs of atoms, whose strength goes by their elements, their numbers of neighbours and their estimated charges, and a term for triples. For many elements the pairs' strength can change abruptly with the number of neighbours, which put steps of up to 40 meV per atom in the energies of their measured crystals as we scaled the cells. Such steps turned up with Be, Na, Mg, K, Ca, Cr, Mn, Fe, Co, Ni, Rb, Sr, Tc, Ru, Pd, In, Sn, Cs, Ba, Eu, Re, Os, Tl and Pb, though seldom with some of them. Smaller ones, of up to about 7 meV per atom, also turned up with some of the other elements, most often Mo and W."}, "notes": ["The dispersion term of r²SCAN+D4 can change abruptly with an atom's number of neighbours. As we scaled measured crystals' cells, this put steps of up to 8 meV per atom in the energies of some with In. We didn't check this crystal or its elements' references for such a step. One could make its cell and energy wrong."], "values": {"volume_Å3_per_atom": 13.98, "density_g_per_cm3": 7.17, "formation_energy_eV_per_atom": -2.854, "band_gap_eV": 3.55, "least_direct_gap_eV": 3.55, "magnetic_order": "none"}, "structure": {"cell": {"a": 5.936, "b": 8.23, "c": 5.723}, "sites": [["La", "4c", 0.0533, 0.25, 0.4847], ["In", "4a", 0, 0, 0], ["O", "4c", 0.4555, 0.25, 0.6129], ["O", "8d", 0.1983, 0.5596, 0.6959]], "relaxed_in": "r²SCAN+D4", "starting_structure": "a measured one from the Crystallography Open Database", "before_relaxation": {"space_group": "Pnma", "cell": {"a": 5.94, "b": 8.216, "c": 5.723}, "sites": [["La", "4c", 0.0551, 0.25, 0.4831], ["In", "4a", 0, 0, 0], ["O", "4c", 0.471, 0.25, 0.615], ["O", "8d", 0.209, 0.5623, 0.692]]}}, "measured": ["Measured at 295 K: a = 5.940 Å, b = 8.216 Å and c = 5.723 Å (Park et al., Acta Crystallographica C, 2003; COD 2013696). The relaxed volume is 0.1% larger. In the measured cell, the relaxed fractional coordinates put every atom within 0.10 Å of its measured place."], "notes_on_the_results": {"notes": ["Relaxed LaInO₃: space group Pnma, 20 atoms in the primitive cell, 13.98 Å³ per atom, 7.17 g/cm³", "Neighbours: La has 8 O at 2.38 to 2.95 Å [1 more O at 3.47 Å]. In has 6 O (2 at 2.16 and 4 at 2.17 Å) [InO₆ octahedron]. O1 has 2 In at 2.17 Å and 2 La at 2.38 and 2.50 Å. O2 has 2 In at 2.16 and 2.17 Å (145° apart) and 3 La (1 at 2.40, 1 at 2.71 and 1 at 2.95 Å). The shortest La–In distance is 3.36 Å.", "Formation energy: −2.854 eV per atom, from double hcp La (space group P6_3/mmc), fcc In (space group Fm-3m, not its usual form) and O₂ molecules.", "Magnetism: no moments survive from a start with parallel spins.", "Band gap (r²SCAN+D4): 3.55 eV, direct, at Γ."]}, "run_times": {"this_calculation": ["r²SCAN+D4 single point, 2 runs (20 atoms): 14 s (36 k-points, spin-polarised) and 17 s (150 k-points) on 4 vCPUs (AMD EPYC).", "r²SCAN+D4 relaxation (20 atoms, 36 k-points, 5 steps): 14 s on 4 vCPUs (AMD EPYC).", "r²SCAN+D4 single point with band energies (20 atoms, 36 k-points, bands at 72 k-points): 8 s on 16 vCPUs (AMD EPYC).", "r²SCAN+D4 single point with band energies (20 atoms, 36 k-points, bands at 4 k-points): 9 s on 4 vCPUs (AMD EPYC).", "Together these used 5.7 vCPU-minutes."]}}